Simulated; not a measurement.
{"formula": "CuInHfSe3", "space_group": "P2_1/m", "property": "orbital make-up of the electronic states", "method": {"name": "r²SCAN, with Löwdin's projections of the states", "program": "our DFT code", "known_error": "In our tests on 61 crystals, our DFT code and VASP agreed within 0.05 eV on a centre and 1 point on a share nine times in ten, but another choice of orbitals often changes a share by 10 to 60% of itself, and typically moves a centre by 0.1 eV, or by 0.3 for an early metal's d and 0.7 for a metal's p."}, "notes": ["Our DFT code projects the states on free atoms' orbitals, made orthogonal by Löwdin's method, and our own script averages over energy, so counts and shares are approximate.", "A shell's centre is the mean energy of the middle 80% of its filled states, over all its element's atoms, and its marks are the means around their 10% and 90% points. Its count includes its share of the bonds, so a formally empty shell has one too.", "Energies are from the valence-band top, and states are counted down to −12 eV, or −17 for In 5s, In 5p, Hf 5d and Se 4p. A shell may have gaps between its marks, so its centre is a mean and needn't be a level. Weight in a distant band can pull a mark far out, and the centre too.", "The shares of the highest filled and the lowest empty state are means over any states that are degenerate with them. Those within 0.3 eV can differ, since a flatter band nearby can outweigh that state.", "The rest of the states lies in shells that aren't named, such as most elements' outer s, or in no orbital, as between the atoms. Most metals' empty p shells aren't projected on, so their neighbours' counts and shares take in part of that weight.", "These states are calculated without spin–orbit coupling, which would split Hf 5d, In 5p and Se 4p.", "The remaining notes are on the crystal's structure and ground state.", "r²SCAN puts Cu's and Ag's filled d levels too high, so such a compound's gap is typically 0.6 to 1.1 eV too narrow, and can close."], "values": {"filled_shells": {"Cu 3d": {"electrons_per_atom": 9.7, "centre_eV": -2.47, "lower_mark_eV": -3.9, "upper_mark_eV": -1.2}, "In 5s": {"electrons_per_atom": 1.9, "centre_eV": -3.5, "lower_mark_eV": -6.0, "upper_mark_eV": -1.0}, "In 5p": {"electrons_per_atom": 0.9, "centre_eV": null, "lower_mark_eV": null, "upper_mark_eV": -1.6}, "Hf 5d": {"electrons_per_atom": 2.7, "centre_eV": null, "lower_mark_eV": null, "upper_mark_eV": -1.3}, "Se 4p": {"electrons_per_atom": 4.6, "centre_eV": -3.31, "lower_mark_eV": -5.4, "upper_mark_eV": -1.1}}, "shares_within_0.3_eV_of_the_valence_band_top_percent": {"Se 4p": 53, "Cu 3d": 26, "Hf 5d": 9, "In 5s": 8, "In 5p": 1, "the rest": 2}, "shares_within_0.3_eV_of_the_conduction_band_bottom_percent": {"Hf 5d": 70, "Se 4p": 13, "In 5p": 5, "Cu 3d": 2, "In 5s": 1, "the rest": 9}, "shares_of_the_highest_filled_state_percent": {"Se 4p": 57, "Cu 3d": 34, "Hf 5d": 7, "In 5p": 1, "the rest": 1}, "shares_of_the_lowest_empty_state_percent": {"Hf 5d": 69, "Se 4p": 11, "In 5p": 7, "Cu 3d": 2, "In 5s": 1, "the rest": 10}}, "structure": {"cell": {"a": 8.098, "b": 3.833, "c": 10.171, "beta": 112.44}, "sites": [["Cu", "2e", 0.0773, 0.25, 0.1001], ["In", "2e", 0.275, 0.25, 0.8062], ["Hf", "2e", 0.6954, 0.25, 0.6666], ["Se", "2e", 0.0784, 0.25, 0.3389], ["Se", "2e", 0.5577, 0.25, 0.3738], ["Se", "2e", 0.7537, 0.25, 0.9375]], "relaxed_in": "r²SCAN", "starting_structure": "a calculated one from the Open Quantum Materials Database"}, "ground_state": {"method": "r²SCAN", "program": "our DFT code", "energy_above_hull_meV_per_atom": 80, "magnetic_order": "none"}, "notes_on_the_results": {"notes": ["Part of In 5p lies far down, among the s bands, which pull its lower mark down to −13.5 eV, and can pull its centre too, which comes out at −5.24 eV, so neither is given as a value.", "Part of Hf 5d lies far down, among the s bands, which pull its lower mark down to −10.7 eV, and can pull its centre too, which comes out at −3.83 eV, so neither is given as a value."]}, "run_times": {"this_property": ["Our DFT code, r²SCAN single point with density of states (12 atoms, 96 k-points, 720-point k-mesh for the density of states): 36 s on 16 vCPUs (AMD EPYC)."]}}